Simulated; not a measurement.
{"step": "MoBr4* + Zn* → MoBr3* + ZnBr*", "covered_by": "Zn*, 16 in the cell, or 14.3 a nm²", "face": "Mo(110)", "about": "Part of a network of reactions for the thermal atomic layer deposition of Mo on itself. The slab was cut from the crystal at rev-vdW-DF2's lattice (a = 3.149 Å), and is 6.7 Å thick, with its lowest 50% of atoms held. In rev-vdW-DF2's tests of this slab with Cl, CO and an adatom, a finer k-mesh than the energies' moved an energy of adsorption by up to 0.03 eV (1.5%), a wider cell (where the site was the same) by 0.02 eV (0.8%), and more held layers by 0.02 eV (0.9%), where the percentages are of those energies' mean size. ", "method": "Plane-wave PAW DFT in our DFT code. rev-vdW-DF2 made the structures and vibrations, from starts that learned potentials proposed, and r²SCAN+rVV10, optB88-vdW and RPBE are single points on those structures. optB88-vdW is close kin to rev-vdW-DF2, so their agreement shows little. RPBE has no dispersion, so it binds large fragments too weakly, to the slab and to each other. A star marks what is adsorbed. Energies are electronic, with no zero-point energy unless they say so. PET-MAD ran with D3 dispersion. The slab is Mo64, with its lowest 32 atoms held, in a cell of 1.12 nm² by 25 Å, with a dipole correction. Its k-mesh is 2×2 shifted for structures and 3×3 for energies, which are extrapolated from a Gaussian smearing of 0.2 eV. Each energy had a search for lower electronic states. rev-vdW-DF2's also tested for a magnet, and the other methods have spin only where it found one. In a bond or a structure the slab's atoms are marked (s) and the layer's (l), and z is from the slab's highest atom under the layer alone. Atoms count as bonded within 1.22 times the sum of their covalent radii plus 0.1 Å, and hollows of different stacking aren't told apart. Wavenumbers are with the slab held still, so by the reduced mass the stretch of a bond to one of its atoms is too low, by up to about half where that atom is much the lighter. The layer is held still too, so the stretch of a heavy atom's bond to one of its light atoms can be several times too low. The layer serves as the surface. Its atoms stay near their places in the lowest arrangement found in which all touch the slab, and none of the slab's moves by over about 1.8 Å. Each energy is taken against that layer alone. Whatever the equation names is added to the whole layer. Whether such a layer would form, or last at a process's temperature, isn't tested here. Each reactant and product is at its lowest found, in a cell of its own with the whole layer.", "the_layer_alone_in_rev-vdW-DF2": {"copies_by_their_bonds": {"Zn to 4 Mo": 16}, "contacts_of_bonding_length_between_copies": {"Zn–Zn": 32}}, "search": "The learned potential PET-MAD began 18 scans and 40 guesses with the bonds half made, and refined the lowest. DFT tried 2 of its lowest paths, and a lower one may exist. Moves between sites are taken to be faster than the step.", "known_errors": ["Against 15 barriers of small molecules on Ru, Rh, Ir and NiAl, derived from measurements (three are those of functionals that match molecular beams, one of them RPBE), the mean absolute error was 0.41 eV (46% of the mean size) in rev-vdW-DF2, 0.50 (55%) in r²SCAN+rVV10, 0.35 (39%) in optB88-vdW and 0.16 (18%) in RPBE. On average rev-vdW-DF2 put the 7 from the gas 0.56 eV (77%) too low, the 5 splittings on the surface 0.29 eV (31%) too low and the 3 recombinations 0.28 eV (22%) too high. In rev-vdW-DF2, 29 differences between them of over 0.2 eV (0.87 on average) were 58% off, and 86% had the right sign. So rev-vdW-DF2 missed our pass mark (0.2 eV and 25%, with differences under 50% off and 85% right in sign). RPBE met it. Trends between faces are barely tested. No measured case had a halogen, a precursor or a large ligand, or was on Mo or a silicide.", "In all 26 whole reactions that were checked against tabulated enthalpies (of metal halides, carbonyls and RuO₄), all four methods put the way from the gaseous precursor to the film too far uphill, by a mean 1.6 to 1.9 eV a molecule (47% to 57% of the mean size). Their spread doesn't show this error, and how it's shared among the steps is unknown.", "That check is of clean faces. Among spectators only two values were checked, water's binding among O on Ru and CO's barrier to burning among O on Rh (with 0.44 of a layer, against the measured 0.5), and the mean absolute error was 0.18 eV (20% of the mean size) in rev-vdW-DF2, 0.33 (37%) in r²SCAN+rVV10, 0.18 (21%) in optB88-vdW and 0.27 (30%) in RPBE. These are too few for a pass.", "A lower arrangement may exist. A fragment that is no step's reactant has seldom had such a start.", "Of 161 random states and tops on covered faces, a search twice as long from another seed found one lower by over 0.1 eV for 29 (18%), by 1.12 eV at most, and only a higher one for 25. It found one for 1 of the 2 that had none.", "In 14 random cases with no spin in the narrower cells, VASP's r²SCAN+rVV10 gave the saddles' heights over their two ends within 0.008 eV of this program's on average (1.0% of their mean size), and 0.04 eV at worst."], "outcome": "The top is a saddle that was converged on DFT's forces, with a negative curvature along its mode. DFT relaxations from its two sides gave the structures before and after it. Those could stop at 0.05 eV/Å, so either may be a shelf and no true minimum. It's the highest point of a path of several stages, not all of which DFT followed.", "top_above_the_reactants_eV": {"covered": {"rev-vdW-DF2": 0.15, "r²SCAN+rVV10": 0.49, "optB88-vdW": 0.19, "RPBE": 0.32, "range": "0.34 eV, 118% of their mean size (0.34 eV without RPBE)"}}, "rates": {"about": "By transition-state theory, at kT/h over the highest in free energy of the top and the two sides, with no tunnelling, diffusion or count of equivalent paths. Where two fragments meet, a constant is per site, and is to be multiplied by both coverages. The adsorbate's atoms vibrate harmonically on a rigid slab, with imaginary modes and those under 50 cm⁻¹ raised to that, which understates the entropy of what is loosely bound. They leave out the layer's own vibrations and the entropy of its arrangements. The products apart have no energy here, so no rise to them is counted.", "°C": [200, 300, 400], "forward": {"rev-vdW-DF2_zero_point_change_to_the_top_eV": -0.01, "rev-vdW-DF2_prefactor_over_the_top_at_300_°C_per_s": "6.3e+12", "log10_rate_constant_per_s": {"rev-vdW-DF2": [11.3, 11.6, 11.8], "r²SCAN+rVV10": [7.7, 8.6, 9.3], "optB88-vdW": [10.9, 11.2, 11.5], "RPBE": [9.5, 10.1, 10.5], "range": [3.6, 3.0, 2.5], "range_without_RPBE": [3.6, 3.0, 2.5]}}}, "in_rev-vdW-DF2": {"apart": {"MoBr4*": "Mo to 1 Zn; Br to 1 Zn (×4)", "Zn*": "Zn to 4 Zn"}, "along_the_path": {"before": {"eV_against_the_top_on_the_structures_mesh": -0.04, "parting_Mo1–Br5_Å": 2.61, "forming_Br5–Zn6_Å": 3.6, "bonded": "Mo to 3 Zn; Br to 1 Zn (×4); Zn to 3 Zn"}, "top": {"eV_against_the_top_on_the_structures_mesh": 0.0, "parting_Mo1–Br5_Å": 2.61, "forming_Br5–Zn6_Å": 2.93, "bonded": "Mo to 3 Zn; Br to 1 Zn (×4); Zn to 2 Zn"}, "after": {"eV_against_the_top_on_the_structures_mesh": -0.24, "parting_Mo1–Br5_Å": 2.58, "forming_Br5–Zn6_Å": 2.59, "bonded": "Mo to 3 Zn; Br to 1 Zn (×3); Zn to 3 Zn"}}, "at_the_top": {"bonds_to_the_slab_Å": {"Mo1–Zn(l)": [2.63, 2.72, 2.86], "Br2–Zn(l)": [2.73], "Br3–Zn(l)": [2.63], "Br4–Zn(l)": [2.65], "Br5–Zn(l)": [2.8], "Zn6–Zn(l)": [2.51, 2.63]}, "own_bonds_Å": {"Mo1–Br2": 2.61, "Mo1–Br3": 2.58, "Mo1–Br4": 2.59, "Mo1–Br5": 2.61, "Br5–Zn6": 2.93}, "bader_charge_e": -1.02, "bader_charges_e": {"Mo1": 0.87, "Br2": -0.5, "Br3": -0.5, "Br4": -0.5, "Br5": -0.53, "Zn6": 0.14}, "work_function_eV": {"the_layer_alone": 4.59, "with_it": 4.79}, "moment_of_the_cell_μB": 2.32, "wavenumbers_cm-1": "17i 18 19 29 50 64 69 72 79 88 90 95 113 122 139 164 205 211", "structure_Å": "Mo1 0.00 0.00 4.35; Br2 -1.65 1.99 4.71; Br3 1.89 1.71 4.74; Br4 1.78 -1.83 4.78; Br5 -2.07 -1.50 4.89; Zn6 -3.49 -3.99 4.30; Zn(l) -0.20 -1.45 2.16; Zn(l) -1.19 1.11 2.17; Zn(l) 1.52 1.13 2.20; Zn(l) 2.54 -1.45 2.27; Zn(l) -2.91 -1.45 2.22; Zn(l) -1.99 -4.13 2.14; Zn(l) -4.89 -4.04 2.22"}}, "notes": ["The equation's Zn* is a further atom on the whole layer, which is often bound more weakly than the layer's own, and its coverage isn't the layer's. Handing the same piece to the layer's own atoms is another step, the plain splitting."], "doubts": ["Some of these results are doubtful; see the notes after them."], "notes_on_the_results": {"doubts": ["In rev-vdW-DF2 4 of 6 starts of MoBr4* on the clean face didn't stay as they were. The lowest of those became Mo* + 4 Br*, 1.16 eV below the given state, which may be short-lived.", "On PET-MAD 110 of 112 starts of MoBr4* on the clean face broke up, so it may split as it lands. Its state is only the lowest that stayed whole.", "Past the top the new bond has formed, but the products are still joined. DFT didn't follow the rest of the way, so the barrier may be too low."]}, "run_times": ["a search for a fragment's layers with the learned potential PET-MAD (89 atoms): 1,170 s on 16 vCPUs (AMD EPYC).", "anneals by molecular dynamics, and relaxations with a learned potential, and not DFT (80 atoms): 114 s on one shared H100.", "relaxations with a learned potential, and not DFT (80 atoms): 1 s on one shared H100.", "rev-vdW-DF2 relaxation of a slab in our DFT code, 2 runs (80 atoms): 41 to 112 s each on 16 vCPUs (AMD EPYC, Intel Xeon).", "rev-vdW-DF2 single point on a slab in our DFT code, with a search for lower electronic states, 4 runs (80 to 86 atoms): 25 to 464 s each on 16 vCPUs (AMD EPYC).", "a search for a fragment's poses with the learned potential PET-MAD (85 atoms): 567 s on 16 vCPUs (AMD EPYC).", "a search for a step's saddles with the learned potential PET-MAD (86 atoms): 1,758 s on 16 vCPUs (AMD EPYC).", "rev-vdW-DF2 search for a saddle and its ends in our DFT code, with the learned potential PET-MAD choosing the steps (86 atoms): 2,542 s on 16 vCPUs (AMD EPYC).", "r²SCAN+rVV10 single point on a slab in our DFT code, with a search for lower electronic states, 2 runs (80 to 86 atoms): 216 to 722 s each on 16 vCPUs (AMD EPYC).", "optB88-vdW single point on a slab in our DFT code, with a search for lower electronic states, 2 runs (80 to 86 atoms): 76 to 244 s each on 16 vCPUs (AMD EPYC).", "RPBE single point on a slab in our DFT code, with a search for lower electronic states, 2 runs (80 to 86 atoms): 56 to 423 s each on 16 vCPUs (AMD EPYC).", "rev-vdW-DF2 force constants of an adsorbate by finite differences in our DFT code (86 atoms): 1,258 s on 16 vCPUs (AMD EPYC)."]}